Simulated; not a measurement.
{"formula": "MgNiTi2O6", "space_group": "R3", "property": "lattice thermal conductivity", "of": {"temperature_K": 300}, "method": {"name": "the phonons' Boltzmann equation with three-phonon, four-phonon and isotope scattering but none by spins, and wave-like tunnelling between branches, on forces from r²SCAN+U", "program": "The DFT code, phono3py 4.13 and FourPhonon 1.3, with our own scripts for the force constants", "known_error": "In our test of r²SCAN near 300 K on 44 crystals that are bonded in three dimensions, it lay typically 13% above single crystals' measured values and 50% above polycrystals', and one in ten was off by a factor of 2. None of those was a metal or a magnet, or held hydrogen."}, "notes": ["The conductivity is a mean over directions, for the perfect lattice as it is at 0 K, whether or not that survives to this temperature.", "The force constants were fitted to the forces in 70 randomly displaced supercells, with Born charges found by perturbation theory with PBEsol+U, on the crystal as relaxed in that, with a U of 6.2 eV on Ni.", "The forces are those of the antiferromagnetic state that was calculated, at 0 K. Heat that the spins carry is left out, and so is their scattering of phonons. That scattering would lower the lattice's part, above all where the spins are disordered. In our test at 300 K, MnF₂, MnO and MnTe, and NiO and Fe₂O₃ with a U, came out at 0.7 to 1.4 times their measured conductivities, but Cr₂O₃ at 3.4 times.", "The strongest bonds set the cubic forces' share, which says little of a loosely held atom.", "The carriers' medians are weighted by the heat that each mode carries, and that of the free path needn't be the product of the other two. These medians follow whichever modes still carry the heat, so more scattering can raise them.", "Branches are counted from the lowest at each wavevector.", "The phonons' mesh has 1,089 wavevectors, and a listed mode's share of the heat is that of all its equivalent wavevectors together. The modes nearest Γ also stand for the longer waves that the mesh misses, so their shares, and those of the lowest frequencies, depend on the mesh.", "Tunnelling between branches is in the conductivity, and is left out of the shares of the heat and of the medians.", "The crystal is taken as perfectly ordered, and any mixing of its elements on one kind of site, as in a solid solution, would usually lower the conductivity, and greatly if their masses differ widely.", "An element's sites are numbered in the order in which the structure lists them.", "The heat capacity and the diffusivity too are the vibrations' alone.", "Wavevectors q are in the reciprocal axes of the conventional cell.", "The remaining notes are on the crystal's structure and ground state.", "In our tests on oxides of divalent Mn or Ni, the gap in r²SCAN with a U was mostly too narrow, by up to 1.8 eV.", "r²SCAN+U can choose the wrong magnetic order, or give one to a crystal that really has none."], "values": {"conductivity_W_per_m_K": 11, "conductivity_by_axis_W_per_m_K": {"a": 11, "b": 11, "c": 11}, "isotopically_pure_conductivity_W_per_m_K": 11, "conductivity_in_100_nm_grains_W_per_m_K": 6.3, "frequency_below_which_heat_is_carried_in_100_nm_grains_cm-1": {"50%": 111, "90%": 263}, "percent_of_heat_by_the_lowest_three_branches_in_100_nm_grains": 82, "lattice_thermal_diffusivity_mm2_per_s": 3.6, "isochoric_heat_capacity_MJ_per_m3_K": 3.01, "heat_carriers": {"median_free_path_nm": 63, "median_speed_km_per_s": 4.4, "median_lifetime_ps": 10, "percent_of_heat_capacity_that_carries_half_the_heat": 0.52}, "frequency_below_which_heat_is_carried_cm-1": {"50%": 83, "90%": 182}, "percent_of_heat_by_frequency_cm-1": {"0 to 50": 13, "50 to 100": 48, "100 to 150": 23, "150 to 200": 7, "200 to 250": 3, "250 to 300": 2, "over 300": 4}, "percent_of_heat_by_branch": {"1": 23, "2": 37, "3": 30, "4": 1, "5": 1, "6": 1, "7 to 30": 7}, "modes_that_carry_the_most_heat": [{"branch": 3, "at": "q = (1/11, 0, 0)", "equivalent_wavevectors": 6, "frequency_cm-1": 61, "speed_km_per_s": 8.7, "lifetime_ps": 35, "percent_of_heat": 9.4}, {"branch": 2, "at": "q = (1/11, 0, 1/3)", "equivalent_wavevectors": 6, "frequency_cm-1": 50, "speed_km_per_s": 4.6, "lifetime_ps": 69, "percent_of_heat": 5.2}, {"branch": 3, "at": "q = (0, 0, 1/3)", "equivalent_wavevectors": 2, "frequency_cm-1": 63, "speed_km_per_s": 7.7, "lifetime_ps": 41, "percent_of_heat": 3.9}, {"branch": 1, "at": "q = (1/11, 0, 0)", "equivalent_wavevectors": 6, "frequency_cm-1": 30, "speed_km_per_s": 4.3, "lifetime_ps": 52, "percent_of_heat": 3.5}, {"branch": 1, "at": "q = (0, 1/11, 1/3)", "equivalent_wavevectors": 6, "frequency_cm-1": 47, "speed_km_per_s": 4.7, "lifetime_ps": 45, "percent_of_heat": 3.5}, {"branch": 2, "at": "q = (1/11, 0, 0)", "equivalent_wavevectors": 6, "frequency_cm-1": 33, "speed_km_per_s": 4.6, "lifetime_ps": 44, "percent_of_heat": 3.4}, {"branch": 3, "at": "q = (1/11, 0, 1/3)", "equivalent_wavevectors": 6, "frequency_cm-1": 86, "speed_km_per_s": 7.9, "lifetime_ps": 10, "percent_of_heat": 2.3}, {"branch": 2, "at": "q = (0, 1/11, 1/3)", "equivalent_wavevectors": 6, "frequency_cm-1": 51, "speed_km_per_s": 4.6, "lifetime_ps": 31, "percent_of_heat": 2.3}], "heat_capacity_weighted_anharmonic_linewidth_percent_of_frequency": 1.9, "cubic_forces_at_classical_thermal_displacements_percent_of_harmonic": 14, "four_phonon_percent_of_heat_carrying_phonons_scattering": 4, "tunnelling_percent_of_conductivity": 4}, "structure": {"cell": {"a": 5.047, "c": 13.852}, "sites": [["Mg", "3a", 0, 0, 0], ["Ni", "3a", 0, 0, 0.2954], ["Ti", "3a", 0, 0, 0.5022], ["Ti", "3a", 0, 0, 0.7907], ["O", "9b", 0.0184, 0.6476, 0.0658], ["O", "9b", 0.0358, 0.3525, 0.559]], "relaxed_in": "r²SCAN+U (U = 2.4 eV on Ni and 1.4 eV on Ti)", "starting_structure": "a calculated one from the Materials Project"}, "ground_state": {"method": "r²SCAN+U", "program": "dft", "energy_above_hull_meV_per_atom": 0, "magnetic_order": "antiferromagnetic"}, "notes_on_the_results": {"notes": ["The conductivity would be 4% higher without four-phonon scattering, and unchanged in the relaxation-time approximation.", "Our own correction for the longest sound waves, which phono3py's mesh samples poorly, gives 15% of the conductivity.", "The grains' walls are taken to scatter every phonon. The conductivity in grains includes 0.47 W/(m K) of tunnelling, which was calculated again with the walls' scattering added to the modes' widths.", "Tunnelling isn't calculated again for the mean values without four-phonon scattering and with one isotope of each element, but is held at 0.47 W/(m K).", "By the fitted force constants, the lowest optical mode at Γ is 211 cm⁻¹, moving the atoms mostly along c, with 44% of its kinetic energy on Ti (30% on Ti2 and 14% on Ti1), 36% on Ni and 16% on Mg; and the lowest mode of the waves that double the cell, at q = (1/2, 0, 1/2), is 132 cm⁻¹, moving the atoms mostly perpendicular to c, with 71% of its kinetic energy on Ti (36% on Ti1 and 36% on Ti2) and 17% on O. A mode can be low because its atoms are heavy, so these shares needn't show which atom is held most loosely.", "A separate calculation of its harmonic spectrum, by frozen waves, found no imaginary mode at its own wavevectors."]}, "run_times": {"this_property": ["Drawing of randomly displaced supercells: 2 s on 4 vCPUs (AMD EPYC).", "r²SCAN+U single point, 74 runs (spin-polarised): from 13 s (60 atoms, 6 k-points) to 64 s (100 atoms, 2×2×2 k-mesh) on 16 vCPUs (AMD EPYC), summing to 37 min.", "PBEsol+U single point (20 atoms, 49 k-points, spin-polarised): 11 s on 4 vCPUs (AMD EPYC).", "PBEsol+U single point (20 atoms, 242 k-points, spin-polarised): 14 s on 16 vCPUs (AMD EPYC).", "PBEsol+U relaxation (20 atoms, 49 k-points, spin-polarised, 6 steps): 13 s on 16 vCPUs (AMD EPYC).", "PBEsol+U single point with band energies, 2 runs (20 atoms, 242 k-points, spin-polarised): 14 s (bands at 7 k-points) and 24 s (bands at 47 k-points) on 16 vCPUs (AMD EPYC).", "PBEsol+U DFPT permittivity and Born charges with their ground state (20 atoms, 49 k-points, further k-points of its own for the field's response, spin-polarised): 22 s on 16 vCPUs (AMD EPYC).", "phono3py and FourPhonon, phonon Boltzmann transport with three-phonon scattering and randomly sampled four-phonon processes, after a fit of force constants to given forces (10 atoms, 1,089 three-phonon q-points): 6.8 min on 16 vCPUs (AMD EPYC).", "Together these used 12 vCPU-hours."]}}